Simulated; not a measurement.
{"material": "amorphous Sb₂₁S₆₁Te₁₈", "nominal_atomic_percent": {"S": 61.0, "Sb": 21.0, "Te": 18.0}, "how_its_cells_were_made": "A learned potential (a NEP) cooled 6 melts of about 100 atoms (starting temperature 1200 K) at 0.7 K/ps, under 0.3 GPa, and another, PET-MAD, annealed them. VASP, in r²SCAN+rVV10 without spin, then relaxed each glass's atoms and volume at 0 K. The melts were cooled under a load, which was chosen to bring six trial glasses near their measured densities. So fast a quench leaves more disorder than a real glass has, and the composition may really crystallise or unmix.", "cell": "Number 1 of 6. One cell's values scatter about the glass's.", "atoms_in_the_cell": {"S": 60, "Sb": 20, "Te": 18}, "structure": {"method": "A learned potential's quench, last relaxed in r²SCAN+rVV10 by our DFT code.", "cubic_cell_side_angstrom": 14.107, "positions_angstrom": {"S": [[10.4, 2.78, 7.04], [0.66, 10.54, 7.49], [5.21, 6.84, 7.19], [13.76, 2.57, 0.75], [5.61, 1.45, 12.4], [6.79, 7.36, 10.36], [12.0, 3.22, 1.78], [2.53, 10.09, 12.69], [7.18, 1.26, 6.16], [5.54, 10.77, 0.81], [8.63, 12.44, 1.89], [12.56, 13.86, 10.99], [10.81, 13.7, 12.03], [12.53, 12.64, 9.31], [0.0, 4.85, 3.84], [0.25, 4.12, 13.68], [1.82, 7.43, 8.31], [6.37, 10.46, 8.75], [6.34, 6.14, 5.61], [0.09, 10.79, 1.26], [1.77, 13.47, 9.81], [10.66, 3.13, 10.93], [4.74, 8.84, 3.96], [5.77, 2.22, 1.72], [10.85, 4.16, 0.34], [3.58, 5.14, 3.33], [12.15, 6.24, 10.64], [13.15, 7.43, 13.67], [13.21, 0.97, 4.19], [2.69, 4.75, 10.98], [11.99, 8.54, 4.17], [11.6, 8.98, 8.19], [4.69, 4.32, 11.15], [3.39, 1.6, 7.47], [9.84, 5.49, 3.95], [8.65, 1.42, 14.07], [9.06, 1.33, 3.56], [9.22, 4.31, 11.88], [4.47, 7.3, 0.85], [6.65, 4.45, 0.28], [11.64, 9.9, 11.47], [7.15, 2.81, 9.19], [10.03, 7.98, 0.01], [3.3, 4.55, 5.22], [3.33, 7.89, 9.67], [9.18, 13.97, 8.92], [2.31, 11.09, 4.52], [7.07, 5.99, 13.05], [0.27, 2.67, 6.88], [12.19, 13.84, 7.69], [10.75, 11.97, 4.84], [5.46, 13.38, 3.62], [7.13, 12.88, 11.84], [12.23, 5.93, 6.57], [2.79, 14.0, 6.71], [2.33, 0.28, 13.89], [1.73, 5.27, 0.4], [9.34, 5.76, 8.58], [1.47, 7.84, 4.87], [2.4, 1.43, 3.29]], "Sb": [[7.95, 13.36, 4.15], [9.39, 6.65, 10.91], [2.59, 9.23, 6.64], [0.11, 0.17, 6.23], [11.72, 4.12, 4.92], [10.06, 7.56, 5.35], [11.59, 6.41, 1.21], [7.13, 8.13, 8.15], [10.74, 10.3, 2.93], [4.81, 1.61, 3.87], [10.1, 0.3, 1.56], [6.48, 0.22, 0.23], [3.63, 9.42, 1.7], [6.08, 9.32, 12.94], [11.47, 4.52, 8.65], [9.0, 1.1, 11.04], [6.85, 0.37, 8.43], [8.02, 3.5, 7.03], [13.12, 8.48, 10.05], [4.56, 3.39, 13.5]], "Te": [[2.31, 13.57, 1.88], [2.65, 1.56, 9.93], [8.42, 10.96, 12.45], [5.54, 6.72, 3.28], [4.39, 11.75, 12.11], [2.44, 7.04, 11.74], [0.34, 11.05, 13.03], [0.1, 11.41, 5.25], [8.28, 9.22, 3.63], [1.05, 5.65, 5.78], [9.8, 9.81, 9.85], [6.91, 11.64, 6.68], [0.02, 2.92, 9.21], [7.77, 7.61, 0.7], [9.77, 11.13, 6.88], [0.68, 7.38, 1.28], [3.76, 12.05, 9.41], [13.62, 13.1, 2.56]]}}, "density": {"method": "The volume that VASP's r²SCAN+rVV10 gave after the learned potential's quench.", "known_error": "It was about 4% under the measured density in 32 chalcogenide glasses and films.", "g_per_cm3": 3.94}, "thermal_conductivity": {"method": "Calculated by the harmonic theory of Allen and Feldman, in r²SCAN+rVV10 without spin, by our plane-wave PAW DFT code. That relaxed the cell's atoms again at its volume, to 0.003 eV/Å, and found its force constants by perturbation theory, at 300 eV and Γ. They were interpolated to 4×4×4 wavevectors. The long-ranged forces of the Born charges are left out in this cell, where the filled and empty levels at that k-point, which may be a defect's, lie within 0.5 eV, and the levels there are smeared by 0.05 eV. A mode's diffusivity sums its couplings to the others by the heat flux, and we gave that sum's delta function a Gaussian's standard deviation of 0.46 meV, which is four spacings of the lower half of the modes. The modes have Bose–Einstein statistics, and the structure is frozen at every temperature. Anharmonicity, the long free paths of sound waves, any electrons' heat and a film's interfaces are left out.", "known_error": "It usually reads low, and it failed its check on changes. For about 35 chalcogenide glasses and films at room temperature, it gave a median of about 0.75 of the measured value, and 0.6 to 1.15 for eight in ten. Most bulk selenides read about 0.7, as did Ge₂Sb₂Te₅, the best-measured film, while one laboratory's films and two Te-rich glasses mostly read high. It followed the changes among bulk Ge–Ga–Se glasses, but among like tellurides it did worse than assuming none. Other temperatures are unchecked, and many such glasses soften or crystallise below 600 K.", "cautions": ["Some of these results are doubtful; see the notes after them."], "at_300_k_w_per_m_k": 0.163, "along_x_y_and_z_at_300_k_w_per_m_k": [0.155, 0.17, 0.164], "by_temperature_w_per_m_k": {"100 K": 0.144, "150 K": 0.154, "200 K": 0.159, "250 K": 0.161, "300 K": 0.163, "400 K": 0.164, "500 K": 0.165, "600 K": 0.165}, "notes_on_the_results": {"cautions": ["In this cell, some interpolated modes away from Γ are imaginary, and are left out."]}}, "run_times": ["r²SCAN+rVV10 relaxation, perturbation theory and Allen–Feldman sums in our DFT code (98 atoms): 882 s on 16 vCPUs (AMD EPYC)."]}